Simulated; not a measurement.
{"formula": "CdZnO2", "space_group": "Pna2_1", "property": "point defect", "of": {"defect": "In on Cd's site"}, "method": {"name": "DD-RSH-CAM supercell at one k-point, with the atoms held where r²SCAN left them after a search in PBEsol, and corrected for its size", "program": "VASP 6.6.1, with our DFT code for the band gap and the permittivities, and pydefect 0.10.1 for the correction", "known_error": "Seventeen donors' levels were 0.19 eV from measured ones on average, but the six deeper than 0.1 eV were 0.4 off and the worst 1.7."}, "notes": ["Those differ slightly, which adds to the error of any difference between the runs, and can by itself fail a check.", "Only the nearest neighbours are listed, so longer bonds may be left out.", "The remaining notes are on the crystal's structure and ground state.", "The gap of an oxide of Zn, Cd, In or tetravalent Sn in r²SCAN is often half the real one."], "caution": "Some of these results are doubtful; see the notes after them.", "values": {"host_band_gap_eV": 2.46, "stable_charges": [1, 0], "transition_levels": [{"charges": "+1/0", "above_valence_band_eV": 2.44, "below_conduction_band_eV": 0.02, "kind": "shallow donor"}]}, "structure": {"cell": {"a": 5.896, "b": 6.891, "c": 5.452}, "sites": [["Cd", "4a", 0.0898, 0.1229, 0], ["Zn", "4a", 0.0765, 0.6266, 0.0028], ["O", "4a", 0.0614, 0.6076, 0.3634], ["O", "4a", 0.1004, 0.1423, 0.4069]], "relaxed_in": "r²SCAN", "starting_structure": "a calculated one from the Alexandria database"}, "ground_state": {"method": "r²SCAN", "program": "our DFT code", "energy_above_hull_meV_per_atom": 41, "magnetic_order": "none"}, "notes_on_the_results": {"notes": ["Charges from +1 to −1 were calculated, in a supercell of 64 atoms whose images lie 10.6 Å apart. There, at one mean-value k-point, away from Γ, VASP relaxed ten defect structures with PBEsol, and then, with r²SCAN, the best at each charge that the defect held. A relaxation stops, often at its first step in the second functional, once it is predicted to gain under 4 meV more in the first or 8 meV in the second, and that gain is counted. One that runs out of steps may have up to 50 meV left. The size correction (after Kumagai and Oba) uses a static permittivity of 10.1 to 11.1 by axis, from our DFT code's perturbation theory with r²SCAN. That functional gives this crystal a direct gap of only 0.48 eV, so the permittivity is a rough one, from a coarse k-mesh that avoids the points of high symmetry.", "VASP then ran DD-RSH-CAM on two of the defect's structures and on the perfect cell, with the atoms held. Those are the states that were stable in r²SCAN or might become so, and the hybrid hasn't tested any other charge. The valence-band top is the perfect cell's highest level, moved by r²SCAN's step from its k-point to the true top, and the gap of 2.5 eV is DD-RSH-CAM's by our DFT code. DD-RSH-CAM's share of exact exchange falls from 100% at short range to 17% at long range, which is the inverse of the crystal's electronic permittivity, and is half way between at 0.4 Å.", "As the Fermi level rises through the gap, the defect's charge goes from +1 to 0. (+1/0) is shallow: no deeper state of its electron was found, and a hydrogen-like model with a calculated band mass of 0.13 free-electron masses binds it by roughly 0.017 eV. No negative state was found to be stable in the gap.", "Counting from the valence-band top, the study from r²SCAN's energies, in HSE06's gap of 1.6 eV, has (+1/0) shallow, about 0.017 eV from the conduction-band bottom by a hydrogen-like model.", "At a charge of +1, it has 4 O at 2.08 to 2.10 Å, where Cd had 4 O at 2.19 to 2.22 Å.", "In DD-RSH-CAM some of the charge is in a band at a charge of 0, so that state is left out.", "At a charge of −1 the extra electrons spread widely from each of the search's usual starting structures that settled in PBEsol, whose conduction band lies too low. So four distorted starting structures were relaxed again at a k-point where that band lies 0.91 eV higher. None gave a settled structure with those electrons localised in the gap. A DX centre isn't ruled out.", "These further numbers aren't settled. A state at a charge of 0 isn't counted, since some of the charge is in a band. If it is counted, then by DD-RSH-CAM's own states, at +1 and 0, (+1/0) lies 0.41 eV inside the conduction band. The energy of so spread an electron depends on the cell. At its one k-point, the perfect crystal's lowest empty level lies 0.93 eV above the conduction-band bottom, and the electron gains up to 0.32 eV by exchange with itself.", "A shallow level's depth isn't the hybrid's own, since the model takes its mass and permittivity from the study in r²SCAN. In our tests on nine oxides of Zn, Cd or main-group metals, DD-RSH-CAM's gap was always wider than the measured one, by 0.7 eV on average. So this gap may be too wide, and levels may lie nearer one edge or both than is given.", "The remaining notes are on the crystal's structure and ground state.", "Learned potentials relaxed some other structures of this formula and put them higher, and DFT didn't calculate them, so one may still be lower."]}, "run_times": {"this_property": ["Our DFT code, r²SCAN DFPT permittivity and Born charges with their ground state (16 atoms, 160 k-points, further k-points of its own for the field's response): 3.2 min on 16 vCPUs (AMD EPYC).", "Our DFT code, RPA@r²SCAN dielectric matrix at one q-point with its ground state (16 atoms, 2 k-points, 924 empty bands, 150 eV screening cutoff): 21 s on 16 vCPUs (AMD EPYC).", "Our DFT code, DD-RSH-CAM single point (16 atoms, 90 k-points): 2.2 min on 16 vCPUs (AMD EPYC).", "Our DFT code, r²SCAN single point (16 atoms, 48 k-points): 11 s on 4 vCPUs (AMD EPYC).", "Our DFT code, HSE06 single point (16 atoms, 90 k-points): 1.8 min on 16 vCPUs (AMD EPYC).", "Our DFT code, r²SCAN single point with band energies (16 atoms, 108 k-points, bands at 4 k-points): 20 s on 4 vCPUs (AMD EPYC).", "Our DFT code, r²SCAN DFPT permittivity and Born charges with their ground state (16 atoms, 32 k-points): 2.6 min on 16 vCPUs (AMD EPYC).", "Our DFT code, r²SCAN DFPT Γ-point phonons with their ground state (16 atoms, 32 k-points): 14 min on 16 vCPUs (AMD EPYC).", "pydefect, finite-size charge corrections, 10 runs: 2 s each on 4 vCPUs, summing to 20 s.", "Its runs, timed or not, include those on the perfect crystal, and the semilocal search for the defect's structures."]}}